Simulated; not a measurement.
{"series": "Capture at the levels of S_As–Si_Ga in zinc-blende GaAs", "what_changes": "the charge", "about": "These values are gathered from the members' own records, and the series may have further members that aren't given here. A pair of members is compared in the methods that have both. The methods disagree on it if two put it in opposite orders, each by more than any stated margin, and it's otherwise too close to tell if one is within that margin. Signs are counted likewise. A percentage is null where the mean size is within the margin. Agreement between methods doesn't show that they're right.", "quantities": [{"quantity": "the level above the valence band, in eV", "methods_and_checks": ["DFT, in supercells of 120 to 224 sites, with the screened hybrid HSE06, r²SCAN with 1/ε∞ of exact exchange (DD-r²SCAN), the middle-range hybrid HISS and plain r²SCAN. Each has its own band edges and its own curves, along the line between the two charges' minima. A small v is a vacancy. HSE06's levels passed their lab check, missing 55 measured ones, mostly in Si, Ge and GaN, by 0.13 eV on average (10% of the gap), while HISS's and r²SCAN's failed it. HSE06's differences within a host missed by 0.14 eV, nearly their own mean size, its only three in oxides were about 0.4 eV too shallow, and no gate oxide or silicon nitride was checked."], "members": [{"member": "(+2/+1)", "note": "Its own record has further notes.", "DD-r²SCAN": 0.92, "HISS": 1.14, "r²SCAN": 0.73}, {"member": "(+1/0)", "note": "Its own record has further notes.", "HSE06": 1.02, "DD-r²SCAN": 1.08, "HISS": 1.23, "r²SCAN": 0.87}]}, {"quantity": "the mean of the two charges' relaxation energies, in eV", "methods_and_checks": ["DFT, in supercells of 120 to 224 sites, with the screened hybrid HSE06, r²SCAN with 1/ε∞ of exact exchange (DD-r²SCAN), the middle-range hybrid HISS and plain r²SCAN. Each has its own band edges and its own curves, along the line between the two charges' minima. A small v is a vacancy. These missed their lab check: 20 in HSE06, mostly in GaN, were too large by 0.17 eV on average (53% of their mean), as an offset and not a factor, though changes within a host were good to 28%."], "members": [{"member": "(+2/+1)", "note": "Its own record has further notes. HSE06's, DD-r²SCAN's, HISS's and r²SCAN's rest on an extended curve."}, {"member": "(+1/0)", "note": "Its own record has further notes."}]}, {"quantity": "the classical barrier to capturing an electron, in eV, where the level is in the gap and the curves give one under 2.5", "methods_and_checks": ["DFT, in supercells of 120 to 224 sites, with the screened hybrid HSE06, r²SCAN with 1/ε∞ of exact exchange (DD-r²SCAN), the middle-range hybrid HISS and plain r²SCAN. Each has its own band edges and its own curves, along the line between the two charges' minima. A small v is a vacancy. These missed their lab check: half of 16 in HSE06 were 0.12 to 2.3 eV where the measured activation energy is under 0.09, so a high one doesn't show that the real capture is slow."], "members": [{"member": "(+2/+1)", "note": "Its own record has further notes. HSE06's, DD-r²SCAN's, HISS's and r²SCAN's rest on an extended curve.", "HSE06": 0.02, "DD-r²SCAN": 0.01, "HISS": 0.0, "r²SCAN": 0.04}, {"member": "(+1/0)", "note": "Its own record has further notes.", "HSE06": 0.0, "DD-r²SCAN": 0.01, "HISS": 0.01, "r²SCAN": 0.06}], "agreement": {"margin": 0.03, "all methods": {"on_each_member's_sign": {"agree": 0, "disagree": 0}, "on_each_pair's_order": {"agree": 0, "disagree": 0}}, "DD-r²SCAN against HSE06": {"on_each_member's_sign": {"agree": 0, "disagree": 0}, "on_each_pair's_order": {"agree": 0, "disagree": 0}, "mean_difference": 0.0, "mean_absolute_difference_as_percent_of_the_mean_size": null, "mean_absolute_difference_in_changes_between_members_as_percent_of_their_mean_size": null}, "HISS against HSE06": {"on_each_member's_sign": {"agree": 0, "disagree": 0}, "on_each_pair's_order": {"agree": 0, "disagree": 0}, "mean_difference": -0.005, "mean_absolute_difference_as_percent_of_the_mean_size": null, "mean_absolute_difference_in_changes_between_members_as_percent_of_their_mean_size": null}, "r²SCAN against HSE06": {"on_each_member's_sign": {"agree": 0, "disagree": 0}, "on_each_pair's_order": {"agree": 0, "disagree": 0}, "mean_difference": 0.04, "mean_absolute_difference_as_percent_of_the_mean_size": null, "mean_absolute_difference_in_changes_between_members_as_percent_of_their_mean_size": null}}}, {"quantity": "the classical barrier to capturing a hole, in eV, where the level is in the gap and the curves give one under 2.5", "methods_and_checks": ["DFT, in supercells of 120 to 224 sites, with the screened hybrid HSE06, r²SCAN with 1/ε∞ of exact exchange (DD-r²SCAN), the middle-range hybrid HISS and plain r²SCAN. Each has its own band edges and its own curves, along the line between the two charges' minima. A small v is a vacancy. These missed their lab check: half of 16 in HSE06 were 0.12 to 2.3 eV where the measured activation energy is under 0.09, so a high one doesn't show that the real capture is slow."], "members": [{"member": "(+2/+1)", "note": "Its own record has further notes.", "HSE06": 0.08, "DD-r²SCAN": 0.06, "HISS": 0.09, "r²SCAN": 0.02}, {"member": "(+1/0)", "note": "Its own record has further notes. HSE06's, DD-r²SCAN's, HISS's and r²SCAN's rest on an extended curve.", "HSE06": 0.09, "r²SCAN": 0.06}]}]}